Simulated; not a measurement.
{"formula": "Sc6Co5Ru", "space_group": "Immm", "property": "Mössbauer parameters", "of": {"nucleus": "99Ru"}, "method": {"name": "r²SCAN", "program": "dft", "known_error": "In our tests its isomer shifts missed 11 measured ones by 0.06 mm/s on average, of a range of 1.9."}, "notes": ["The parameters are for atoms at rest. Velocities are for the γ ray of 89.4 keV. The coupling is eQVzz, for the excited level's tabulated quadrupole moment Q of +231 mb (Stone, IAEA, INDC(NDS)-0833, 2021).", "The hyperfine field rests on the calculated magnetic order, leaves out its orbital and dipolar parts, which can be as large, and isn't given as a value. In our tests on two oxides, with parallel spins, it was 0.9 and 2.9 times the measured one.", "The isomer shift is against Ru metal, from the density at the nucleus by a straight line that is fitted to the measured shifts of 11 sites. Four of those are complex ions, which we calculated in salts of our own choice. We haven't compared this nucleus's calculated couplings with measured ones.", "The gradients are those of the magnetic state, whose order, uneven filling of the orbitals or slight distortion can give a site a gradient or an asymmetry that the structure's symmetry forbids.", "Where the asymmetry is near 1, the signs and Vzz's axis say little.", "The remaining notes are on the crystal's structure and ground state.", "r²SCAN puts the magnetic metals Cr, Fe and Co too low in energy beside many of their compounds, so one that has been made can seem unstable, most of all where that element is among its competing phases.", "r²SCAN can give a metal moments that are too large, or that the real one lacks, and can choose the wrong order."], "caution": "The crystal's structure or ground state is in some doubt; see the notes after the results.", "structure": {"cell": {"a": 4.441, "b": 6.33, "c": 13.337}, "sites": [["Sc", "4g", 0, 0.2496, 0], ["Sc", "8l", 0, 0.25, 0.3333], ["Co", "2b", 0, 0.5, 0.5], ["Co", "4i", 0, 0, 0.167], ["Co", "4j", 0.5, 0, 0.3328], ["Ru", "2c", 0.5, 0.5, 0]], "relaxed_in": "r²SCAN", "starting_structure": "a calculated one from the Alexandria database"}, "values": {"sites": {"Ru": {"isomer_shift_mm_per_s": 0.06, "quadrupole_coupling_mm_per_s": 0.08, "Vzz_1e21_V_per_m2": 1.07, "asymmetry": 0.86, "Vzz_axis": "at 51° to its shortest bond (to Sc)", "contact_hyperfine_field_T": null}}}, "ground_state": {"method": "r²SCAN", "program": "dft", "energy_above_hull_meV_per_atom": 10, "magnetic_order": "antiferromagnetic"}, "notes_on_the_results": {"notes": ["At Ru the calculation gives a contact hyperfine field of size 3.8 T.", "By Löwdin's projections, Ru's d orbitals hold 7.65 electrons, and dxy + dx²−y² − (dxz + dyz)/2 − dz² is −0.02, with z along the axis of Vzz. These counts move charge from anions to cations, so they compare only between sites with like neighbours, and to about 0.03 electron. A positive imbalance makes Vzz more positive, but uneven p orbitals, which aren't counted, often outweigh it.", "The remaining notes are on the crystal's structure and ground state.", "In its magnetic order, a distortion strains the crystal by up to 1.2% and shifts atoms by up to 0.02 Å, which is averaged out in the structure that is given."]}, "run_times": {"this_property": ["r²SCAN single point with electric field gradients (24 atoms, 540 k-points, spin-polarised): 18 min on 32 vCPUs (Intel Xeon).", "r²SCAN single point with electric field gradients, 3 runs (24 atoms, spin-polarised): from 3.5 min (240 k-points) to 8.3 min (540 k-points) on 16 vCPUs (AMD EPYC), summing to 17 min.", "r²SCAN single point with electric field gradients, with its SCF unconverged (24 atoms, 540 k-points, spin-polarised): 21 min on 16 vCPUs (AMD EPYC).", "r²SCAN single point, 2 runs (24 atoms, 240 k-points, spin-polarised): 2.1 to 5.0 min each on 16 vCPUs (AMD EPYC).", "Together these used 21 vCPU-hours."]}}